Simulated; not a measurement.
{"formula": "Cs3IO5", "space_group": "Cmcm", "property": "point defect", "of": {"defect": "O vacancy", "site": ["O", "8g", 0.1921, 0.7481, 0.25]}, "method": {"name": "DD-RSH-CAM supercell at one k-point, with the atoms held where r²SCAN left them after a search in PBEsol, and corrected for its size", "program": "VASP 6.6.1, with our DFT code for the band gap and the permittivities, and pydefect 0.10.1 for the correction", "known_error": "Seven anion vacancies' levels were 0.2 eV from measured ones on average."}, "notes": ["VASP then ran DD-RSH-CAM on three of the defect's structures and on the perfect cell, with the atoms held. Those are the states that were stable in r²SCAN or might become so, and the hybrid hasn't tested any other charge. The valence-band top is the perfect cell's highest level, moved by r²SCAN's step from its k-point to the true top, and the gap of 6.6 eV is DD-RSH-CAM's by our DFT code. These values leave out spin–orbit coupling, which hardly changes the ground state's gap. DD-RSH-CAM's share of exact exchange falls from 100% at short range to 34% at long range, which is the inverse of the crystal's electronic permittivity, and is half way between at 0.4 Å.", "The remaining notes are on the crystal's structure and ground state.", "The gap in r²SCAN is typically 20 to 30% too narrow, by our tests."], "caution": "Some of these results are doubtful; see the notes after them.", "structure": {"cell": {"a": 9.696, "b": 8.817, "c": 9.321}, "sites": [["Cs", "4c", 0, 0.2008, 0.25], ["Cs", "8e", 0.2711, 0, 0], ["I", "4c", 0, 0.7415, 0.25], ["O", "4c", 0, 0.5339, 0.25], ["O", "8f", 0, 0.1685, 0.5722], ["O", "8g", 0.1921, 0.7481, 0.25]], "relaxed_in": "r²SCAN", "starting_structure": "a calculated one from the Materials Cloud three-dimensional crystals database, as copied in the data set Massive Atomic Diversity"}, "values": {"host_band_gap_eV": 6.57, "stable_charges": [2, 1, 0], "further_charges_may_be_stable": true, "transition_levels": [{"charges": "+2/+1", "above_valence_band_eV": 2.26, "below_conduction_band_eV": 4.31}, {"charges": "+1/0", "above_valence_band_eV": 3.44, "below_conduction_band_eV": 3.13}]}, "ground_state": {"method": "r²SCAN", "program": "our DFT code", "energy_above_hull_meV_per_atom": 0, "magnetic_order": "none"}, "notes_on_the_results": {"notes": ["Charges from +2 to 0 were calculated, in a supercell of 54 atoms whose images lie 9.7 Å apart. There, at one mean-value k-point, away from Γ, VASP relaxed seven defect structures with PBEsol, and then, with r²SCAN, the best at each charge that the defect held. A relaxation stops, often at its first step in the second functional, once it is predicted to gain under 4 meV more in the first or 8 meV in the second, and that gain is counted. One that runs out of steps may have up to 50 meV left. The size correction (after Kumagai and Oba) uses a static permittivity of 7.9 to 9.3 by axis. Of two sites it is on the one that is lowest at a charge of +2, by 0.17 eV in PBEsol. Its other charges were started only there, and on another site its levels may differ.", "As the Fermi level rises through the gap, the defect's charge goes from +2 to +1, then 0. (+2/+1) lies 2.26 eV above the valence-band top and 4.31 eV below the conduction-band bottom. (+1/0) lies 3.44 eV above the valence-band top and 3.13 eV below the conduction-band bottom. No negative state was found to be stable in the gap.", "Counting from the valence-band top, the study from r²SCAN's energies, in HSE06's gap of 4.0 eV, has (+2/+1) at 0.45 eV; (+1/0) at 1.54 eV. That puts (+2/+1) 3.52 eV and (+1/0) 2.44 eV below HSE06's conduction-band bottom.", "At a charge of +2, its nearest I (at first 1.86 Å away) moves about 0.2 Å outwards. At a charge of +1, with one unpaired electron and 89% of the atoms' spin on two O, its nearest I (at first 1.86 Å away) moves about 0.1 Å outwards. At a charge of 0, its nearest I (at first 1.86 Å away) moves by under 0.05 Å on average.", "At a charge of 0, DD-RSH-CAM leaves a force of 2.2 eV/Å, net of any in the perfect cell, on an atom, so that state might gain up to some tenths of an eV by relaxing.", "It didn't settle on every site, so a lower one may have been missed. No run was made at a negative charge, since the search stops where PBEsol shows no level of the defect's own for more electrons, so such a state isn't ruled out.", "In the study in r²SCAN, the last hole at a charge of +2 is bound hardly more deeply, if at all, than one that traps itself in the perfect crystal, which gains 0.91 eV with its self-interaction avoided. So it may belong or pass to the host, and that charge may not be stable. In our tests on nine oxides of Zn, Cd or main-group metals, DD-RSH-CAM's gap was always wider than the measured one, by 0.7 eV on average. So this gap may be too wide, and levels may lie nearer one edge or both than is given."]}, "run_times": {"this_property": ["Our DFT code, r²SCAN DFPT permittivity and Born charges with their ground state (18 atoms, 36 k-points, further k-points of its own for the field's response): 20 s on 16 vCPUs (AMD EPYC).", "Our DFT code, RPA@r²SCAN dielectric matrix at one q-point with its ground state (18 atoms, 2 k-points, 1,662 empty bands, 150 eV screening cutoff): 52 s on 16 vCPUs (AMD EPYC).", "Our DFT code, DD-RSH-CAM single point (18 atoms, 32 k-points): 93 s on 16 vCPUs (AMD EPYC).", "Our DFT code, r²SCAN single point (18 atoms, 32 k-points): 17 s on 4 vCPUs (AMD EPYC).", "Our DFT code, HSE06 single point (18 atoms, 32 k-points): 71 s on 16 vCPUs (AMD EPYC).", "Our DFT code, r²SCAN single point with band energies (18 atoms, 64 k-points, bands at 4 k-points): 28 s on 4 vCPUs (AMD EPYC).", "Our DFT code, r²SCAN DFPT Γ-point phonons, permittivity and Born charges with their ground state (18 atoms, 36 k-points, further k-points of its own for the field's response): 55 s on 16 vCPUs (Intel Xeon).", "pydefect, finite-size charge corrections, 9 runs: 2 to 3 s each on 4 vCPUs (AMD EPYC), summing to 21 s.", "Its runs, timed or not, include those on the perfect crystal, and the semilocal search for the defect's structures."]}}